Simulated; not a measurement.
{"formula": "GdNi3Al9", "space_group": "R32", "property": "relaxed structure and formation energy", "method": {"name": "r²SCAN", "program": "dft", "known_error": "On alloys and other crystals with few anions or none in our tests, it missed measured formation enthalpies by 0.05 eV per atom and volumes by 1.5% on average. Its competing phases and elements may have used one too. Put on one zero, their energies agreed within 0.13 meV per atom in nine of ten, but about one magnetic run in fifty ended in another state."}, "notes": ["A learned potential took the relaxation's first steps, and DFT finished it. No distortion of lower symmetry was looked for, except any that an order of spins or orbitals brings, so the crystal may be unstable against one.", "The hull is built from a list of measured and predicted phases of these elements, in the same method. Most of those were relaxed by a learned potential and then loosely by DFT, which in a few left the potential's cell as it was.", "In our tests the cohesive energies of 22 transition metals missed by 0.4 eV per atom on average, and a compound carries its elements' errors in proportion.", "The states at the Fermi level are averaged over about 0.1 eV.", "A label such as Al1 counts that element's sites, in the structure's order.", "The formation energy is relative to ferromagnetic hcp Gd, ferromagnetic fcc Ni and fcc Al.", "Our list of phases has no other structure of this formula, so none was compared.", "r²SCAN can choose the wrong magnetic order in a metal."], "values": {"formation_energy_eV_per_atom": -0.544, "energy_above_hull_meV_per_atom": 0, "cohesive_energy_eV_per_atom": 4.41, "band_gap_eV": 0.0, "states_at_fermi_level_per_eV_per_atom": 0.18, "unenhanced_sommerfeld_coefficient_mJ_per_K2_per_mol_of_atoms": 0.43, "density_g_per_cm3": 4.61, "volume_Å3_per_atom": 15.97, "magnetic_order": "antiferromagnetic", "kind_of_order_is_decided_in_this_method": true, "net_moment_μB_per_formula_unit": 0.0, "dimensions_of_bonding": 3, "is_polar": false, "nearest_neighbours_Å": {"Ni–Al": 2.31, "Gd–Al": 2.98}, "neighbours": {"Gd": "11 Al at 2.98 to 3.14 Å and 6 Ni (3 at 3.28 and 3 at 3.29 Å)", "Ni": "8 Al at 2.31 to 2.61 Å and 2 Gd at 3.28 and 3.29 Å", "Al1 and Al2": "3 Ni at 2.56 Å, 7 Al at 2.75 to 2.86 Å and 1 Gd at 3.14 Å", "Al3": "3 Ni at 2.61 Å and 7 Al (3 at 2.69, 3 at 2.82 and 1 at 2.86 Å)", "Al4": "2 Ni at 2.31 Å (179° apart) and 6 Al (2 at 2.79, 2 at 2.81 and 2 at 2.82 Å)", "Al5": "2 Ni at 2.44 Å, 6 Al (2 at 2.61 and 4 at 2.80 Å) and 2 Gd at 2.98 Å", "Al6": "3 Ni (1 at 2.44, 1 at 2.45 and 1 at 2.46 Å), 5 Al (1 at 2.69, 2 at 2.75 and 2 at 2.80 Å) and 2 Gd at 3.06 and 3.07 Å"}, "lowest_mixture_of_other_formulas": [{"formula": "Gd3Ni5Al19", "space_group": "Cmcm", "share_of_atoms": 0.692, "formation_energy_eV_per_atom": -0.521}, {"formula": "Ni2Al3", "space_group": "P-3m1", "share_of_atoms": 0.171, "formation_energy_eV_per_atom": -0.64, "structure_is_from": "the Materials Project"}, {"formula": "NiAl3", "space_group": "Pnma", "share_of_atoms": 0.137, "formation_energy_eV_per_atom": -0.412, "structure_is_from": "the Materials Project"}], "energy_above_that_mixture_meV_per_atom": -17}, "measured": ["Measured: volume 16.26 Å³/atom (diffraction)."], "structure": {"cell": {"a": 7.255, "c": 27.319}, "sites": [["Gd", "6c", 0, 0, 0.1668], ["Ni", "18f", 0, 0.6606, 0.4179], ["Al", "6c", 0, 0, 0.0518], ["Al", "6c", 0, 0, 0.2819], ["Al", "6c", 0, 0, 0.3867], ["Al", "9d", 0.6658, 0, 0], ["Al", "9e", 0.7923, 0, 0.5], ["Al", "18f", 0, 0.329, 0.5683]], "relaxed_in": "r²SCAN", "before_relaxation": {"source": "a calculated one from the Materials Project", "space_group": "R32", "cell": {"a": 7.247, "c": 27.285}, "sites": [["Gd", "6c", 0, 0, 0.1669], ["Ni", "18f", 0, 0.6605, 0.418], ["Al", "6c", 0, 0, 0.0519], ["Al", "6c", 0, 0, 0.2819], ["Al", "6c", 0, 0, 0.3868], ["Al", "9d", 0.6659, 0, 0], ["Al", "9e", 0.7924, 0, 0.5], ["Al", "18f", 0, 0.3289, 0.5681]]}}, "notes_on_the_results": {"notes": ["The relaxed crystal is itself among the listed phases, one from the Materials Project, and the Materials Project or the COD lists a sample in its space group."]}, "run_times": {"relaxation_and_ground_state": ["The learned potential PET-OMat, first guess at the structure, which DFT may not use (26 atoms): 8 s on 4 vCPUs (AMD EPYC).", "r²SCAN single point, 5 runs (spin-polarised): from 30 s (26 atoms, 25 k-points) to 3.8 min (26 atoms, 245 k-points) on 4 vCPUs, summing to 7.9 min.", "r²SCAN single point, 3 runs (spin-polarised, light settings): from 3 s (26 atoms, 128 k-points) to 5 s (52 atoms, 64 k-points) on one H100 GPU, summing to 13 s.", "r²SCAN single point, 3 runs (52 atoms, 64 k-points, spin-polarised, light settings): 45 s to 1.9 min each on 16 vCPUs, summing to 3.6 min.", "r²SCAN relaxation, 3 runs (26 atoms, spin-polarised): from 5 s to 5 s (both of those: 245 k-points, 3 steps) on one H100 GPU, summing to 14 s.", "r²SCAN single point with band energies (26 atoms, 245 k-points, bands at 138 k-points, spin-polarised): 6 s on one H100 GPU.", "Together these used 90 vCPU-minutes and 33 s of an H100."]}}